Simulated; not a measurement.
{"formula": "Ag2SnTeS2", "space_group": "Imm2", "property": "point defect", "of": {"defect": "Sr on Ag's site"}, "method": {"name": "HSE06 supercell at one k-point, with the atoms held where r²SCAN+rVV10 left them after a search in PBEsol, and corrected for its size", "program": "VASP 6.6.1, with our DFT code for the band gap and the permittivities, and pydefect 0.10.1 for the correction", "known_error": "Twenty donors' levels were 0.13 eV from measured ones on average, but the eight deeper than 0.1 eV were 0.3 off and the worst 1.2."}, "notes": ["Only the nearest neighbours are listed, so longer bonds may be left out.", "A shallow level's depth isn't the hybrid's own, since the model takes its mass and permittivity from the study in r²SCAN.", "The remaining notes are on the crystal's structure and ground state.", "r²SCAN+rVV10 puts Cu's and Ag's filled d levels too high, so such a compound's gap is typically 0.6 to 1.1 eV too narrow, and can close."], "caution": "Some of these results are doubtful; see the notes after them.", "values": {"host_band_gap_eV": 0.94, "stable_charges": [1, 0], "transition_levels": [{"charges": "+1/0", "above_valence_band_eV": 0.92, "below_conduction_band_eV": 0.01, "kind": "shallow donor"}]}, "structure": {"cell": {"a": 4.295, "b": 12.346, "c": 6.053}, "sites": [["Ag", "4d", 0, 0.3155, 0], ["Sn", "2a", 0, 0, 0.0825], ["Te", "2b", 0, 0.5, 0.284], ["S", "4d", 0, 0.1661, 0.286]], "relaxed_in": "r²SCAN+rVV10", "starting_structure": "a calculated one, made by putting other elements into a structure from the Materials Project or the Crystallography Open Database and relaxing it with the learned potential PET-OMat"}, "ground_state": {"method": "r²SCAN+rVV10", "program": "our DFT code", "energy_above_hull_meV_per_atom": 67, "magnetic_order": "none"}, "notes_on_the_results": {"notes": ["Charges from +1 to −1 were calculated, in a supercell of 48 atoms whose images lie 10.5 Å apart. There, at one mean-value k-point, away from Γ, VASP relaxed ten defect structures with PBEsol, and then, with r²SCAN+rVV10, the best at each charge that the defect held. A relaxation stops, often at its first step in the second functional, once it is predicted to gain under 4 meV more in the first or 8 meV in the second, and that gain is counted. One that runs out of steps may have up to 50 meV left. The size correction (after Kumagai and Oba) uses a static permittivity of 10.4 to 12.3 by axis, from our DFT code's perturbation theory with r²SCAN. That functional gives this crystal a direct gap of only 0.37 eV, so the permittivity is a rough one, from a coarse k-mesh that avoids the points of high symmetry.", "VASP then ran HSE06 on two of the defect's structures and on the perfect cell, with the atoms held. Those are the states that were stable in r²SCAN or might become so, and the hybrid hasn't tested any other charge. The valence-band top is the perfect cell's highest level, moved by r²SCAN's step from its k-point to the true top, and the gap of 0.9 eV is HSE06's by our DFT code. These values leave out spin–orbit coupling, which hardly changes the ground state's gap.", "As the Fermi level rises through the gap, the defect's charge goes from +1 to 0. (+1/0) is shallow: no deeper state of its electron was found, and a hydrogen-like model with a calculated band mass of 0.12 free-electron masses binds it by roughly 0.013 eV. No negative state was found to be stable in the gap.", "Counting from the valence-band top, the study from r²SCAN+rVV10's energies, in the same gap, has (+1/0) shallow, about 0.013 eV from the conduction-band bottom by a hydrogen-like model.", "At a charge of +1, it has 3 S at 2.82 to 2.88 Å and 2 Te at 3.40 to 3.75 Å, where Ag had 3 S at 2.52 Å and 1 Te at 2.85 Å, and lies 0.8 Å off the site.", "In HSE06 some of the charge is in a band at a charge of 0, so that state is left out.", "At a charge of −1 the extra electrons spread widely from each of the search's usual starting structures that settled in PBEsol, whose conduction band lies too low. So four distorted starting structures were relaxed again at a k-point where that band lies 0.52 eV higher. None gave a settled structure with those electrons localised in the gap. A DX centre isn't ruled out.", "These further numbers aren't settled. A state at a charge of 0 isn't counted, since some of the charge is in a band. If it is counted, then by HSE06's own states, at +1 and 0, (+1/0) lies 0.29 eV inside the conduction band. The energy of so spread an electron depends on the cell. At its one k-point, the perfect crystal's lowest empty level lies 0.59 eV above the conduction-band bottom, and the electron gains up to 0.10 eV by exchange with itself."]}, "run_times": {"this_property": ["Our DFT code, r²SCAN single point, 2 runs (6 atoms): 9 s (72 k-points) and 19 s (243 k-points) on 4 vCPUs.", "Our DFT code, r²SCAN single point with band energies, 5 runs (6 atoms, 135 k-points): from 8 s (bands at 8 k-points) to 14 s (bands at 5 k-points) on 4 vCPUs, summing to 51 s.", "Our DFT code, HSE06 single point with band energies (6 atoms, 135 k-points, bands at 4 k-points): 50 s on 16 vCPUs (AMD EPYC).", "Our DFT code, HSE06 single point (6 atoms, 135 k-points): 38 s on 16 vCPUs (AMD EPYC).", "Our DFT code, r²SCAN DFPT permittivity and Born charges with their ground state (6 atoms, 48 k-points): 2.9 min on 4 vCPUs (Intel Xeon 6975P-C).", "Our DFT code, r²SCAN DFPT Γ-point phonons with their ground state (6 atoms, 48 k-points): 12 min on 4 vCPUs (Intel Xeon Platinum 8488C).", "pydefect, finite-size charge corrections, 11 runs: 2 s each on 4 vCPUs, summing to 22 s.", "Its runs, timed or not, include those on the perfect crystal, and the semilocal search for the defect's structures."]}}